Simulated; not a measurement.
{"formula": "CdBeSe2", "space_group": "Pna2_1", "property": "point defect", "of": {"defect": "interstitial H"}, "method": {"name": "HSE06 supercell at one k-point, with the atoms held where r²SCAN left them after a search in PBEsol, and corrected for its size", "program": "VASP 6.6.1, with our DFT code for the band gap and the permittivities, and pydefect 0.10.1 for the correction", "known_error": "Hydrogen's levels were 0.09 eV from measured ones on average in eight semiconductors."}, "notes": ["Charges from +1 to −1 were calculated, in a supercell of 64 atoms whose images lie 12.4 Å apart. There, at one mean-value k-point, away from Γ, VASP relaxed twelve defect structures with PBEsol, and then, with r²SCAN, the best at each charge that the defect held. A relaxation stops, often at its first step in the second functional, once it is predicted to gain under 4 meV more in the first or 8 meV in the second, and that gain is counted. One that runs out of steps may have up to 50 meV left. The size correction (after Kumagai and Oba) uses a static permittivity of 9.0 to 9.7 by axis.", "Only its likeliest places were calculated, so a lower one may have been missed. Only the nearest neighbours are listed, so longer bonds may be left out.", "The remaining notes are on the crystal's structure and ground state.", "The gap in r²SCAN is typically 20 to 30% too narrow, by our tests."], "caution": "Some of these results are doubtful; see the notes after them.", "structure": {"cell": {"a": 6.785, "b": 8.032, "c": 6.525}, "sites": [["Cd", "4a", 0.0887, 0.1227, 0], ["Be", "4a", 0.0719, 0.6258, 0.0014], ["Se", "4a", 0.0534, 0.5982, 0.6575], ["Se", "4a", 0.109, 0.1518, 0.5961]], "relaxed_in": "r²SCAN", "starting_structure": "a calculated one from the Alexandria database"}, "values": {"host_band_gap_eV": 2.81, "stable_charges": [1, -1], "transition_levels": [{"charges": "+1/-1", "above_valence_band_eV": 1.72, "below_conduction_band_eV": 1.09}]}, "ground_state": {"method": "r²SCAN", "program": "our DFT code", "energy_above_hull_meV_per_atom": 26, "magnetic_order": "none"}, "notes_on_the_results": {"notes": ["VASP then ran HSE06 on four of the defect's structures and on the perfect cell, with the atoms held. Those are the states that were stable in r²SCAN or might become so, and the hybrid hasn't tested any other charge. The valence-band top is the perfect cell's highest level, moved by r²SCAN's step from its k-point to the true top, and the gap of 2.8 eV is HSE06's by our DFT code.", "As the Fermi level rises through the gap, the defect's charge goes from +1 to −1. (+1/−1) lies 1.72 eV above the valence-band top and 1.09 eV below the conduction-band bottom. It takes more than one electron at once (negative U), and there the charge 0 lies 0.69 eV higher.", "Counting from the valence-band top, the study from r²SCAN's energies, in the same gap, has (+1/−1) at 1.64 eV.", "At a charge of +1, it has 1 Se at 1.50 Å, and one Cd atom has moved 0.8 Å away from it. At a charge of −1, it has 1 Be at 1.39 Å and 1 Cd at 2.09 Å, and one Be atom has moved 1.0 Å towards it.", "HSE06 often makes so wide a gap too narrow, by a few tenths of an eV or, in the widest, by over 2 eV, so levels may lie further from one edge or both than is given, and one just inside the true gap may be missed."]}, "run_times": {"this_property": ["Our DFT code, r²SCAN single point (16 atoms, 36 k-points): 16 s on 4 vCPUs (AMD EPYC).", "Our DFT code, HSE06 single point (16 atoms, 36 k-points): 1.8 min on 16 vCPUs (AMD EPYC).", "Our DFT code, r²SCAN single point with band energies (16 atoms, 54 k-points, bands at 4 k-points): 22 s on 4 vCPUs (AMD EPYC).", "Our DFT code, r²SCAN DFPT Γ-point phonons, permittivity and Born charges with their ground state (16 atoms, 48 k-points, further k-points of its own for the field's response): 2.9 min on 16 vCPUs (AMD EPYC).", "pydefect, finite-size charge corrections, 18 runs: 2 to 3 s each on 4 vCPUs (AMD EPYC), summing to 39 s.", "Its runs, timed or not, include those on the perfect crystal, and the semilocal search for the defect's structures."]}}